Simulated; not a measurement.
{"about": "The threshold displacement energy is the least kinetic energy that one atom of a crystal has to be given for a defect to be left behind. It decides which ions and electrons damage the crystal in plasma etching, ion implantation and electron microscopy, and it depends strongly on the direction of the kick.", "case": "Si, bonded to 4 Si, in Si (diamond structure), kicked in one direction (random direction 21, along [−0.17 −0.23 1], 39° from pointing at a bonded neighbour)", "series": ["Displacing Si, bonded to 4 Si, in Si (diamond structure), as the kick's direction (indexed in cubic axes) changes", "Displacing an atom A, bonded to 4 A, in crystals A of the diamond structure, with the kick's direction fixed (random direction 21, along [−0.17 −0.23 1], 39° from pointing at a bonded neighbour), as the crystal changes"], "method": "Born–Oppenheimer molecular dynamics in r²SCAN, in VASP (plane waves to 300 eV, the PAW files Si, one mean-value k-point, no spin, and Gaussian smearing of 0.1 eV), in a cell of 144 atoms at the lattice constants of r²SCAN. One atom of the relaxed crystal is given the kick, and our own velocity Verlet integrator moves the atoms on VASP's forces. Friction on the half of the atoms that lie farthest from the kick stands in for the rest of the crystal. A trajectory ends once every atom is back on a site of its own element, though not necessarily its first one, or once the damage has stopped changing. In this crystal the damage was watched for twice as long as in others, and wasn't relaxed, so it's read from the last, warm frame. Its thresholds may therefore be too low. In a test with a classical potential, 2 of the 18 vacancies that this rule found healed when they were relaxed, and one became a bond defect. In this crystal's own trajectories, some damage healed only after 0.6 to 1.2 ps, but all 16 of the thresholds' pairs that were followed to about 3 ps lasted. The kick is raised in strides of 20%, or more while no atom gets far, and the first stride that leaves damage is halved. Where an atom first went over 1.8 bonds and came back, at under two thirds of the threshold, the kicks 9.5% on either side are tried too.", "limits": "The nuclei are classical and start at rest, with no thermal or zero-point motion, which would blur the threshold. The electrons stay in their lowest state without spin, so excited states and doping play no part. The cell as a whole is neutral, though a vacancy and an interstitial in it can take opposite charges. Damage counts as lasting if it's still there at the end, however small the barrier to its healing, so much of it may not survive at room temperature. A stronger kick doesn't always leave more damage, and a narrow window of damage can be missed between the kicks that were tried, or below them.", "tests_of_the_method": "The cell's size, the friction and the rules for ending a trajectory were tested without DFT, on 180 thresholds in eight classical models of Si, diamond, SiC, GaN, CdTe, quartz and MgO, against longer runs in cells of about 4,000 atoms with no friction, and with the damage relaxed in both. Of the thresholds for any damage, 60% were the same and 86% within 20%, but 8% differed by over a factor of 1.5, and those for a vacancy and an interstitial did about as well. In the same models a search in steps of 9.5% found a lower window of damage in a tenth of the cases, a median 30% lower. The PAW files' errors at short range are from two free atoms' energy in r²SCAN, in VASP at 400 eV, less that with all electrons, in PySCF. Of 24 relaxed vacancy–interstitial pairs that were drawn at random (in Al2O3, AlN, GaAs, Ge, MgO, Si3N4, SiC, SiGe, SiO2), and run for 0.5 ps at about 250 K, 24 lasted. ", "lab_check": "In tetrahedral semiconductors this method passed its check against measurements. It sets r²SCAN's least threshold for a vacancy and an interstitial, over 10 to 16 directions, against one study's least threshold for each atom, as measured by irradiation with electrons: Si in Si, 10.4 against 12.9 eV (−19%, Loferski and Rappaport, Phys. Rev. 111, 432 (1958)); Ge in Ge, 9.52 against 14.5 eV (−34%, Loferski and Rappaport, Phys. Rev. 111, 432 (1958)); C in diamond, 31.1 against 35 eV (−11%, Phys. Rev. B 14, 3690 (1976)); C in SiC (3C), 18 against 21 eV (−14%, Limoge, C. R. Physique 9, 370 (2008)); As in GaAs, 10.4 against 10 eV (+4%, Barry et al., IEEE Trans. Nucl. Sci. 37, 1726 (1990)); P in InP, 10.4 against 8 eV (+30%, Massarani and Bourgoin, Phys. Rev. B 34, 2470 (1986)); Ga in GaN, 23.7 against 19 eV (+25%, IEEE Trans. Nucl. Sci. (2002)). The median error is 19%, against a pass mark of 25%. Of the 13 pairs whose measured values differ by a factor of 1.5 or more, 11 are in the right order, against a mark of 80%, and the error in their log ratios is 32% of those ratios' size, against a mark of 50%. Our rule for an empty site was changed after InP's first results had been seen. That is 7 of the 14 atoms that were planned, and the rest were left out for their cost and their little use in chips. Indium in InP wasn't among them, as its two measurements disagree (3 to 4 eV, and 6.7), but our 10.4 eV is at least 55% over both, and with 6.7 the pairs' order would just miss its mark. Our damage may be among any element and has to last only a picosecond or less, whereas a measurement is put down to one element, and sees only defects that last far longer.", "crystal_in_r²SCAN": {"name": "Si (diamond structure)", "axes_in_which_directions_are_indexed_Å": {"a": [5.44, 0.0, 0.0], "b": [0.0, 5.44, 0.0], "c": [0.0, 0.0, 5.44]}, "volume_per_atom_Å³": 20.12, "masses_Da": {"Si": 28.08}, "shortest_distance_between_the_supercell's_images_Å": 15.9, "the_struck_atom's_bonds_Å": {"Si": [2.36, 2.36, 2.36, 2.36]}, "the_struck_atom's_Bader_charge": 0.0, "mean_Bader_charges": {"Si": 0.0}}, "direction": {"name": "random direction 21, along [−0.17 −0.23 1], 39° from pointing at a bonded neighbour", "unit_vector": [-0.168, -0.224, 0.96], "atoms_near_its_line": [{"element": "Si", "ahead_Å": 0.77, "aside_Å": 2.23}, {"element": "Si", "ahead_Å": 1.84, "aside_Å": 1.47}, {"element": "Si", "ahead_Å": 3.07, "aside_Å": 2.32}, {"element": "Si", "ahead_Å": 3.22, "aside_Å": 2.1}, {"element": "Si", "ahead_Å": 3.99, "aside_Å": 2.1}]}, "threshold_displacement_energy_in_r²SCAN": {"for_any_lasting_damage": {"eV": 19.7, "between_eV": [18.8, 20.6]}, "for_a_vacancy_and_an_interstitial": {"eV": 19.7, "between_eV": [18.8, 20.6]}, "about": "Each is the middle of the two kicks that it lies between. The second needs an empty site: one that is left over when as many sites as possible are each given an atom of their own, within 0.8 of their shortest bond, or 0.65 for an atom of another element that has a nearer site. Since this crystal's frames are warm, the atom that started on a site also fills it from within a whole bond, if it's on no other site. The second is usually sought up to three times the first, or 153 eV. The first also counts switched bonds and swapped atoms. Either counts damage among any of the crystal's elements, and not only the struck one."}, "kicks_tried_in_r²SCAN": [{"kick_eV": 6.91, "outcome": "no damage: the crystal healed", "farthest_move_of_the_struck_atom_Å": 1.28, "most_kinetic_energy_of_another_atom_eV": 1.9, "fs": 105, "steps": 30, "drift_in_energy_as_percent_of_the_kick": -0.2}, {"kick_eV": 9.95, "outcome": "no damage: the crystal healed", "farthest_move_of_the_struck_atom_Å": 2.3, "most_kinetic_energy_of_another_atom_eV": 2.3, "fs": 205, "steps": 62, "drift_in_energy_as_percent_of_the_kick": 0.0}, {"kick_eV": 11.9, "outcome": "no damage: the crystal healed", "farthest_move_of_the_struck_atom_Å": 3.01, "most_kinetic_energy_of_another_atom_eV": 2.5, "fs": 249, "steps": 69, "drift_in_energy_as_percent_of_the_kick": 0.0}, {"kick_eV": 14.3, "outcome": "no damage: the crystal healed", "farthest_move_of_the_struck_atom_Å": 3.39, "most_kinetic_energy_of_another_atom_eV": 2.8, "fs": 298, "steps": 85, "drift_in_energy_as_percent_of_the_kick": 0.3}, {"kick_eV": 17.2, "outcome": "no damage: the crystal healed", "farthest_move_of_the_struck_atom_Å": 3.68, "most_kinetic_energy_of_another_atom_eV": 3.1, "fs": 364, "steps": 114, "drift_in_energy_as_percent_of_the_kick": -0.2}, {"kick_eV": 18.8, "outcome": "no damage: the crystal healed, after 2 Si atoms had changed places", "farthest_move_of_the_struck_atom_Å": 4.07, "most_kinetic_energy_of_another_atom_eV": 3.3, "fs": 312, "steps": 100, "drift_in_energy_as_percent_of_the_kick": -0.2}, {"kick_eV": 20.6, "outcome": "damage (empty sites: 1 Si; atoms between sites or sharing one: 1 Si)", "farthest_move_of_the_struck_atom_Å": 5.57, "most_kinetic_energy_of_another_atom_eV": 3.4, "fs": 634, "steps": 165, "drift_in_energy_as_percent_of_the_kick": -0.1}], "course_of_the_weakest_damaging_kick_in_r²SCAN": {"kick_eV": 20.6, "columns": ["fs", "the struck atom's distance from its site, Å", "its kinetic energy, eV", "the cell's potential energy, eV"], "rows": [[3.81, 0.45, 19.14, 1.45], [4.79, 0.56, 18.31, 2.25], [7.89, 0.89, 15.05, 5.16], [11.34, 1.22, 12.15, 6.79], [16.41, 1.65, 10.83, 6.27], [24.32, 2.3, 10.23, 7.14], [37.35, 3.28, 6.15, 10.95], [56.64, 3.89, 0.53, 13.76], [84.35, 4.0, 0.26, 16.97]], "highest_potential_energy": {"eV": 17.63, "as_percent_of_the_kick": 86, "fs": 94.3, "the_struck_atom's_distance_from_its_site_Å": 4.08}, "most_kinetic_energy_of_another_atom": {"element": "Si", "eV": 3.41, "fs": 17.7}, "closest_approaches_Å": {"Si–Si": 1.77}, "error_of_the_PAW_files_for_two_free_atoms_that_close_as_percent_of_the_kick": {"Si–Si": -0.2}}, "what_it_leaves_in_r²SCAN": {"kick_eV": 20.6, "the_struck_atom_ends": "on another site of its own element, 5.2 Å from its start", "empty_sites": [{"element": "Si", "from_the_struck_atom's_site_Å": 2.36}], "atoms_out_of_place": 1, "those_atoms": [{"atom": "another Si (number 48)", "moved_Å": 2.66, "nearest_site": "Si", "from_that_site_Å": 2.27, "from_the_nearest_empty_site_or_its_periodic_image_Å": 7.0, "neighbours_Å": [["Si", 2.35], ["Si", 2.39], ["Si", 2.51], ["Si", 2.54], ["Si", 2.67], ["Si", 2.71], ["Si", 2.77]]}], "atoms_that_took_a_like_atom's_site": 2}, "energies_by_method": {"about": "Single points in VASP, without spin, on the r²SCAN structures from the kick of 20.6 eV, each less the perfect cell's energy in the same method. They show how far the methods agree on the energies behind the threshold, and aren't thresholds themselves.", "potential_energy_of_its_highest_frame": {"r²SCAN": {"eV": 17.63}, "PBEsol": {"eV": 14.75, "percent_over_r²SCAN": -16.3}, "RPBE": {"eV": 15.77, "percent_over_r²SCAN": -10.5}, "HSE06": {"eV": 18.02, "percent_over_r²SCAN": 2.2}, "with_other_settings": {"r²SCAN on four k-points": {"eV": 17.5, "percent_over_r²SCAN": -0.7}}, "the_methods_agree_on_its_sign": true}}, "projectiles_from_r²SCAN's_threshold_for_any_damage": {"about": "The least energy with which each could hand a free atom of this element 19.7 eV, in one head-on collision. These aren't a real ion's thresholds: it loses energy on its way in and pushes on several atoms at once, but in a compound can hand on more by way of another element's atom.", "ions_eV": {"H": 147.0, "He": 45.1, "B": 24.5, "F": 20.5, "Ar": 20.3, "As": 24.8, "Xe": 33.9}, "electron_keV": 209.0}, "structures": {"about": "Lengths are in Å, positions are Cartesian, and atoms are counted from 0.", "primitive_cell": {"symbols": ["Si", "Si"], "cell": [[0.0, 2.72, 2.72], [2.72, 0.0, 2.72], [2.72, 2.72, 0.0]], "positions": [[4.0801, 4.0801, 4.0801], [0.0, 0.0, 0.0]]}, "struck_atom_of_the_primitive_cell": 0, "supercell_in_primitive_vectors": [[-5, 2, 2], [-2, 5, -1], [-1, -2, -2]], "struck_atom_of_the_supercell": {"number": 0, "starts_at": [12.24, -17.68, -4.08]}, "supercell_after_the_kick_of_20.6_eV": {"symbols": ["Si", "Si", "Si", "Si", "Si", "Si", "Si", "Si", "Si", "Si", "Si", "Si", "Si", "Si", "Si", "Si", "Si", "Si", "Si", "Si", "Si", "Si", "Si", "Si", "Si", "Si", "Si", "Si", "Si", "Si", "Si", "Si", "Si", "Si", "Si", "Si", "Si", "Si", "Si", "Si", "Si", "Si", "Si", "Si", "Si", "Si", "Si", "Si", "Si", "Si", "Si", "Si", "Si", "Si", "Si", "Si", "Si", "Si", "Si", "Si", "Si", "Si", "Si", "Si", "Si", "Si", "Si", "Si", "Si", "Si", "Si", "Si", "Si", "Si", "Si", "Si", "Si", "Si", "Si", "Si", "Si", "Si", "Si", "Si", "Si", "Si", "Si", "Si", "Si", "Si", "Si", "Si", "Si", "Si", "Si", "Si", "Si", "Si", "Si", "Si", "Si", "Si", "Si", "Si", "Si", "Si", "Si", "Si", "Si", "Si", "Si", "Si", "Si", "Si", "Si", "Si", "Si", "Si", "Si", "Si", "Si", "Si", "Si", "Si", "Si", "Si", "Si", "Si", "Si", "Si", "Si", "Si", "Si", "Si", "Si", "Si", "Si", "Si", "Si", "Si", "Si", "Si", "Si", "Si"], "cell": [[10.8802, -8.1601, -8.1601], [10.8802, -8.1601, 8.1601], [-10.8802, -8.1601, -8.1601]], "positions": [[12.29, -17.74, 1.11], [8.1, -21.84, -8.15], [17.63, -15.02, -1.34], [13.48, -18.98, -5.32], [6.76, -12.19, -9.47], [2.73, -16.33, -13.6], [9.53, -12.21, -6.82], [5.41, -16.32, -10.88], [9.47, -14.99, -4.2], [5.4, -19.12, -8.18], [12.15, -12.25, -4.03], [8.13, -16.34, -8.18], [12.25, -14.99, -1.4], [8.22, -18.99, -5.42], [14.89, -12.23, -1.36], [10.88, -16.29, -5.43], [17.64, -9.57, -1.39], [13.56, -13.52, -5.49], [17.71, -12.25, 1.38], [13.51, -16.42, -2.82], [20.41, -9.46, 1.37], [16.28, -13.6, -2.69], [4.03, -9.53, -9.55], [0.08, -13.66, -13.6], [6.69, -9.49, -6.74], [2.65, -13.48, -10.82], [9.55, -6.83, -6.8], [5.39, -10.96, -10.87], [6.78, -12.19, -4.05], [2.79, -16.26, -8.13], [9.53, -9.52, -4.12], [5.44, -13.64, -8.15], [12.35, -6.8, -3.97], [8.09, -10.81, -8.1], [9.54, -12.29, -1.34], [5.48, -16.34, -5.42], [12.26, -9.48, -1.26], [8.14, -13.52, -5.44], [14.93, -6.68, -1.38], [10.9, -10.88, -5.45], [12.24, -12.23, 1.39], [8.28, -16.36, -2.71], [15.0, -9.56, 1.38], [10.83, -13.71, -2.72], [17.67, -6.77, 1.38], [13.56, -10.87, -2.71], [17.74, -9.46, 4.12], [13.55, -13.61, -0.02], [1.32, -9.57, -4.14], [-2.68, -13.58, -10.97], [4.08, -6.76, -6.8], [0.99, -9.67, -12.15], [4.08, -9.51, -4.06], [0.08, -13.61, -8.22], [6.78, -6.8, -4.14], [2.72, -11.03, -8.22], [9.78, -4.01, -4.11], [5.4, -8.15, -8.17], [6.81, -9.52, -1.39], [2.69, -13.67, -5.41], [9.52, -6.76, -1.4], [5.37, -10.94, -5.42], [11.94, -3.91, -1.49], [8.14, -8.15, -5.43], [6.81, -12.25, 1.36], [2.74, -16.34, -2.7], [9.46, -9.49, 1.36], [5.49, -13.62, -2.68], [12.22, -6.77, 1.32], [8.22, -10.88, -2.73], [14.9, -4.18, 1.43], [10.87, -8.17, -2.69], [12.25, -9.5, 4.08], [8.14, -13.58, -0.04], [14.97, -6.81, 4.1], [10.87, -10.89, 0.05], [17.81, -6.86, 6.82], [13.61, -10.9, 2.74], [-1.33, -6.8, -6.79], [-5.46, -10.84, -10.91], [1.35, -6.75, -4.09], [-2.52, -10.83, -8.39], [4.11, -4.1, -4.1], [-0.08, -8.12, -8.18], [1.34, -9.52, -1.22], [-2.7, -13.52, -5.4], [4.11, -6.8, -1.36], [-0.03, -10.9, -5.51], [6.8, -4.1, -1.41], [2.75, -8.21, -5.47], [9.89, -1.47, -1.64], [5.48, -5.41, -5.43], [4.1, -9.48, 1.35], [-0.05, -13.63, -2.7], [6.9, -6.71, 1.33], [2.74, -10.92, -2.57], [9.44, -4.21, 1.15], [5.49, -8.11, -2.73], [6.74, -9.57, 4.09], [2.73, -13.62, 0.01], [9.47, -6.82, 4.1], [5.43, -10.89, 0.0], [12.21, -4.07, 4.12], [8.19, -8.1, -0.06], [12.24, -6.81, 6.78], [8.11, -10.88, 2.72], [15.01, -4.15, 6.87], [10.87, -8.14, 2.71], [-1.36, -4.06, -4.1], [-5.37, -8.16, -8.13], [-1.44, -6.71, -1.32], [-5.39, -10.87, -5.46], [1.38, -4.05, -1.4], [-2.77, -8.11, -5.47], [4.12, -1.31, -1.33], [0.01, -5.42, -5.45], [1.41, -6.77, 1.35], [-2.73, -10.92, -2.74], [4.1, -4.03, 1.32], [-0.04, -8.04, -2.63], [6.92, -1.45, 1.28], [2.77, -5.43, -2.72], [4.02, -6.82, 4.01], [-0.05, -10.91, 0.08], [6.76, -4.06, 4.1], [2.78, -8.13, 0.02], [9.5, -1.33, 4.05], [5.47, -5.41, -0.02], [9.47, -4.11, 6.84], [5.51, -8.13, 2.62], [12.26, -4.09, 9.51], [8.09, -8.19, 5.45], [-1.4, -1.38, -1.34], [-5.42, -5.45, -5.45], [1.38, -1.38, 1.33], [-2.75, -5.38, -2.73], [4.11, 1.36, 1.39], [-0.02, -2.69, -2.74], [4.09, -1.37, 4.06], [0.05, -5.43, -0.01], [6.77, 1.38, 4.12], [2.75, -2.68, -0.06], [4.01, 4.06, 4.04], [0.01, -0.05, -0.04]]}}, "run_times": ["r²SCAN relaxation of the crystal's own cell in VASP (2 atoms): 25 s on 16 vCPUs (AMD EPYC).", "r²SCAN relaxation in VASP (144 atoms): 186 s on 32 vCPUs (AMD EPYC).", "a leg of a r²SCAN trajectory in VASP, 8 runs (144 atoms): 870 to 3,628 s each on 32 vCPUs (AMD EPYC, Intel Xeon).", "single points in VASP (r²SCAN, PBEsol, RPBE), 2 runs (144 atoms): 98 to 143 s each on 32 vCPUs (AMD EPYC, Intel Xeon).", "single point in VASP (r²SCAN), 2 runs (144 atoms): 184 to 246 s each on 32 vCPUs (AMD EPYC, Intel Xeon).", "single points in VASP (r²SCAN, HSE06), 2 runs (144 atoms): 929 to 1,165 s each on 32 vCPUs (AMD EPYC, Intel Xeon).", "r²SCAN single point in VASP, with Bader's charges by critic2 (144 atoms): 74 s on 32 vCPUs (AMD EPYC)."]}